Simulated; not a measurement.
{"formula": "SbAsO3", "space_group": "P2_1/c", "property": "electronic permittivity and Born charges", "method": {"name": "HSE06 perturbation theory, with the ions held, on the structure from r²SCAN+rVV10", "program": "dft", "known_error": "In our tests of HSE06 on 19 crystals without moments, the electronic permittivity was typically 2% from the measured one, and at worst 35% too low."}, "notes": ["Those differ slightly, which adds to the error of any difference between the runs, and can by itself fail a check.", "The indices and the reflectance, at normal incidence, hold well below the gap and above the vibrations, and the polarisability is by Clausius and Mossotti's relation. A single permittivity is a mean over directions, and the single index and the reflectance follow from the mean electronic permittivity. The principal indices are listed lowest first, and the birefringence is their spread.", "Tensors have x along a and y in the plane of a and b, and a Born tensor is that of the atom at its site's listed position, with a row for each direction of the field. An element's sites are numbered in the structure's order.", "The structure's stability wasn't tested in HSE06.", "The values leave out spin–orbit coupling.", "The remaining notes are on the crystal's structure and ground state.", "The gap in r²SCAN+rVV10 is typically 20 to 30% too narrow, by our tests."], "caution": "Some of these results are doubtful; see the notes after them.", "structure": {"cell": {"a": 4.553, "b": 13, "c": 6.735, "beta": 127.26}, "sites": [["Sb", "4e", 0.1846, 0.1444, 0.1772], ["As", "4e", 0.2801, 0.094, 0.7442], ["O", "4e", 0.0162, 0.5935, 0.6658], ["O", "4e", 0.1369, 0.2102, 0.5687], ["O", "4e", 0.3452, 0.6396, 0.4526]], "relaxed_in": "r²SCAN+rVV10", "starting_structure": "a measured one from the Crystallography Open Database"}, "values": {"electronic_permittivity": 4.13, "refractive_index": 2.03, "principal_refractive_indices": [1.967, 2.033, 2.094], "birefringence": 0.127, "reflectance_below_the_gap": 0.116, "electronic_polarisability_Å3_per_formula_unit": 9.67, "electronic_permittivity_tensor": [[4.32, 0, -0.17], [0, 4.13, 0], [-0.17, 0, 3.93]], "born_charges_e": [{"site": "Sb", "mean": 3.61, "tensor": [[4.12, -0.01, -0.46], [0.16, 3.52, 0.19], [0.15, 0.47, 3.18]]}, {"site": "As", "mean": 2.89, "tensor": [[3.08, 0.4, 0.24], [0.18, 2.67, -0.65], [-0.59, -0.6, 2.93]]}, {"site": "O1", "mean": -2.18, "tensor": [[-3.0, -0.25, 1.23], [0.14, -1.34, 0.48], [0.8, 0.32, -2.19]]}, {"site": "O2", "mean": -2.16, "tensor": [[-1.12, 0.21, 0.31], [0.28, -3.73, -0.12], [0.24, 0.97, -1.61]]}, {"site": "O3", "mean": -2.17, "tensor": [[-3.08, 0.37, -1.32], [0.27, -1.11, 0.13], [-0.6, 0.43, -2.31]]}]}, "ground_state": {"method": "r²SCAN+rVV10", "program": "dft", "energy_above_hull_meV_per_atom": 0, "magnetic_order": "none"}, "notes_on_the_results": {"notes": ["The field's k-mesh was a little too coarse. So HSE06's response is corrected by two thirds of the change that r²SCAN shows from that mesh to a converged one, since HSE06's electronic permittivity changed by about that share in our tests. Uncorrected, the mean electronic permittivity is 4.06.", "Light that passes straight through the layers has indices of 1.967 and 2.094, which differ by 0.127."]}, "run_times": {"this_property": ["HSE06 single point (20 atoms, 8 k-points): 12 s on 16 vCPUs (AMD EPYC).", "HSE06 DFPT permittivity and Born charges with their ground state (20 atoms, 8 k-points): 8.2 min on 16 vCPUs (AMD EPYC).", "r²SCAN DFPT permittivity and Born charges with their ground state (20 atoms, 8 k-points): 44 s on 16 vCPUs (AMD EPYC).", "r²SCAN DFPT permittivity and Born charges with their ground state (20 atoms, 30 k-points, 30-point k-mesh for the density and further k-points of its own for the field's response): 19 s on 16 vCPUs (AMD EPYC).", "Together these used 2.5 vCPU-hours."]}}